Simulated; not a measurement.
{"material": "amorphous SiO₂/largely crystalline HfO₂ with an oxide layer of 75% Be and 25% Ge", "family": "dipole layers between amorphous silica and largely crystalline hafnia", "design": {"dopant": "Be", "codopant": "Ge", "share": 25}, "added_cations_1e14_per_cm2": {"Be": 5.44, "Ge": 1.81}, "method": "Learned potentials made this structure. NEP89 quenched the two films, and PET-MAD relaxed them, and then, with every mass set to 25 u, melted the middle of the stack at 5000 K, held it at 3200 K for 4.5 ps, cooled it to 1400 K in 9 ps and then to 100 K, and relaxed it. r²SCAN at 500 eV (PAW, Γ point, dipole correction) then relaxed it for up to 12 steps, towards 0.12 eV/Å. Atoms tagged 0 stayed where the potentials put them, and those tagged 2 moved as one body. The undoped stacks' and crystalline oxides' values were calculated beforehand in the DFT code, with the same PAW files. A threshold shift is the vacuum step of a blank, which is the same stack with a layer of HfO₂, less this stack's.", "check_against_measurements": "This method missed its check: for six elements, differences between mean shifts were 0.32 V off, where 0.25 was allowed and predicting no change gives 0.44. That supports a large change's direction, and not its size. The other quantities are unchecked. No measured shift was compared for Be. No measured shift was compared for Ge.", "limits": "There is no silicon channel, gate metal or fixed charge, and the layer was put at the interface by hand. The potentials have no explicit long-range electrostatics. PET-MAD's energies favour large dipoles more than r²SCAN's do, so it probably exaggerates differences between layers. The slab's free faces can set its gap. The melt's height is fixed by an assumed volume for each oxide, which the added thickness mostly repeats.", "note": "This is one small glass. Its step scatters from glass to glass by 0.6 to 1.2 V, depending on the layer, so only the mean of many is a prediction. A state's shares are as the DFT code divides it among the atoms, and another division would give other shares.", "zero_of_the_shifts": "The blank only adds HfO₂ to HfO₂, which should shift nothing, yet its vacuum step lies 0.26 ± 0.05 V from that of the stack with no layer, for an unknown cause. So the zero of these shifts is unsure by about that much, and those from the blank were mostly more negative than the measured ones.", "threshold_shift_of_all_cells_V": {"mean": 0.095, "standard_error": 0.079, "cells": 124, "mean_from_the_stack_with_no_layer": 0.355}, "r2SCAN": {"vacuum_step_hafnia_less_silica_eV": -1.02, "slab_gap_eV": 3.868, "highest_filled_state_shares": {"O": 0.95, "Si": 0.0, "Hf": 0.05, "Be": 0.0, "Ge": 0.0}, "lowest_empty_state_shares": {"O": 0.57, "Si": 0.01, "Hf": 0.24, "Be": 0.02, "Ge": 0.16}, "threshold_shift_V": -0.809, "largest_force_left_eV_per_angstrom": 0.125, "dopants": {"Be": {"effective_coordination_number": 3.23, "oxygen_bond_angstrom": 1.588, "share_of_its_oxygens_on_Si": 0.41, "share_of_its_oxygens_on_Hf": 0.53}, "Ge": {"effective_coordination_number": 3.91, "oxygen_bond_angstrom": 1.774, "share_of_its_oxygens_on_Si": 0.14, "share_of_its_oxygens_on_Hf": 0.43}}, "Si_O_Si_bridges": 43, "oxygens_on_one_Si": 10, "O_O_bonds": 0}, "structure_from_the_learned_potentials": {"cell_angstrom": [10.5, 10.5, 28.0], "elements": "O O Si O O Si O O O O Si Si O Si O O Si Si Si O Si O O O Si Si O O O O Si Si O O O O Si O O O O O Si O Si Si O Si O O O O Si O O O O O O O O Si O Si Si Si O O Si O O O O O Hf O O O O O O Hf Hf Hf Hf O Hf Hf O O O O O O O Hf O Hf O O O O O O Hf O Hf Hf O O Hf O Hf O O O O O Hf Hf Hf O O Hf O O O Hf O O O Hf Hf O O Hf O O O O Hf Hf O O O O O O Be O Be O O Ge O Ge Be Be O Be Be O", "tags": "100111001101111001110010100101000110100000010100001100010110011111110101211221212111122111112222212112211222112221221111111122221112212212112222111111111111111111", "positions_angstrom": [[8.79, 7.096, 11.152], [4.109, 6.675, 7.433], [1.584, 4.051, 7.956], [5.687, 0.332, 14.463], [7.342, 8.916, 14.001], [1.928, 4.269, 11.156], [2.352, 7.379, 5.679], [8.678, 5.124, 7.573], [3.766, 1.606, 10.457], [8.255, 3.765, 9.515], [1.629, 8.667, 6.4], [10.006, 8.101, 11.552], [10.481, 7.433, 12.95], [1.454, 9.206, 9.53], [6.825, 0.277, 12.125], [1.655, 8.47, 8.026], [7.398, 9.168, 8.489], [6.388, 7.74, 13.288], [7.084, 0.116, 13.717], [5.245, 2.845, 12.619], [3.836, 0.393, 6.258], [2.869, 3.189, 7.488], [5.127, 7.364, 14.16], [0.127, 3.354, 7.792], [1.359, 6.602, 13.092], [7.943, 5.652, 6.209], [7.91, 9.407, 5.389], [0.685, 0.096, 10.074], [6.96, 10.434, 7.569], [0.678, 8.084, 10.42], [5.672, 6.67, 7.852], [6.789, 10.482, 5.948], [5.194, 10.15, 5.708], [2.986, 9.623, 9.833], [6.123, 8.294, 11.79], [5.534, 3.272, 6.614], [10.401, 0.577, 11.47], [0.074, 8.82, 5.912], [6.182, 8.06, 8.548], [6.534, 6.389, 6.521], [7.602, 4.289, 5.336], [2.514, 9.981, 6.006], [3.943, 3.288, 6.258], [5.422, 10.234, 9.974], [9.007, 8.393, 6.115], [6.514, 9.685, 11.006], [3.984, 0.674, 7.863], [2.973, 6.073, 6.427], [8.116, 2.613, 7.239], [3.692, 1.853, 5.504], [1.126, 3.173, 12.071], [1.598, 4.262, 9.577], [9.042, 3.619, 8.087], [3.614, 4.779, 5.604], [7.008, 1.477, 5.304], [3.525, 4.068, 11.28], [8.846, 6.849, 5.562], [1.528, 5.682, 11.791], [6.926, 5.265, 11.153], [8.65, 8.45, 7.713], [5.913, 5.393, 8.82], [4.012, 0.319, 9.474], [9.28, 4.586, 12.21], [8.25, 5.749, 11.92], [4.586, 2.863, 11.103], [6.759, 4.403, 9.808], [9.624, 9.655, 11.917], [5.783, 3.142, 10.067], [7.038, 2.917, 6.073], [7.789, 9.502, 10.005], [1.665, 5.462, 7.178], [4.364, 7.542, 16.836], [0.56, 6.0, 22.69], [9.848, 4.236, 17.014], [2.903, 4.204, 18.62], [8.201, 7.741, 20.681], [5.48, 0.746, 20.876], [1.72, 6.063, 18.85], [8.245, 2.489, 22.636], [4.117, 9.433, 19.118], [0.555, 2.5, 22.695], [8.404, 8.571, 15.92], [3.002, 7.822, 18.503], [1.052, 9.523, 16.413], [3.256, 7.315, 14.998], [0.553, 9.503, 22.696], [6.953, 4.24, 22.263], [5.944, 6.586, 17.52], [9.149, 9.43, 19.1], [1.766, 9.532, 18.308], [8.449, 0.798, 14.128], [7.134, 7.788, 18.293], [8.201, 4.238, 20.678], [8.245, 9.486, 22.642], [5.48, 4.246, 20.873], [1.703, 7.751, 22.267], [0.23, 0.748, 20.879], [3.931, 0.552, 15.368], [2.951, 7.757, 20.68], [4.141, 2.619, 19.018], [1.067, 3.096, 14.823], [8.201, 0.738, 20.683], [5.48, 7.749, 20.875], [9.362, 2.468, 19.068], [0.384, 6.059, 17.393], [0.228, 7.75, 20.88], [4.365, 2.496, 21.162], [6.951, 7.741, 22.266], [9.556, 1.898, 11.219], [7.459, 6.406, 13.31], [1.701, 0.75, 22.27], [8.25, 5.985, 22.636], [9.616, 2.495, 21.165], [10.068, 9.493, 14.984], [5.804, 2.494, 22.69], [2.996, 9.502, 22.641], [10.169, 0.788, 17.071], [7.543, 2.364, 17.294], [8.45, 4.125, 18.507], [3.112, 0.75, 18.501], [0.672, 2.564, 16.738], [1.868, 7.506, 16.678], [7.668, 10.051, 16.857], [8.568, 0.658, 18.238], [2.952, 4.249, 20.677], [3.001, 6.001, 22.631], [2.998, 2.504, 22.639], [9.618, 5.995, 21.164], [9.932, 7.818, 16.93], [7.283, 6.772, 15.864], [4.347, 5.968, 18.91], [9.614, 9.498, 21.168], [6.95, 0.741, 22.268], [4.54, 0.569, 17.182], [5.808, 5.994, 22.687], [4.368, 5.997, 21.159], [6.574, 4.618, 17.589], [0.23, 4.245, 20.879], [9.422, 5.872, 18.939], [1.69, 2.564, 18.485], [1.706, 4.248, 22.265], [4.364, 9.498, 21.166], [5.803, 9.494, 22.694], [2.951, 0.755, 20.684], [7.111, 4.215, 14.897], [2.086, 0.949, 16.464], [2.828, 9.336, 15.235], [1.368, 5.944, 14.606], [7.321, 5.69, 14.772], [0.56, 0.831, 13.039], [1.94, 4.489, 15.077], [3.475, 4.724, 14.456], [4.978, 2.733, 15.618], [4.252, 3.247, 14.013], [1.967, 4.522, 16.761], [6.535, 3.322, 16.25], [9.845, 0.142, 13.938], [1.435, 2.226, 13.477], [2.602, 7.613, 13.168], [9.965, 3.24, 11.842], [8.242, 8.182, 19.195], [3.09, 1.891, 13.918]]}, "structure_after_r2SCAN": {"cell_angstrom": [10.5, 10.5, 28.0], "elements": "O O Si O O Si O O O O Si Si O Si O O Si Si Si O Si O O O Si Si O O O O Si Si O O O O Si O O O O O Si O Si Si O Si O O O O Si O O O O O O O O Si O Si Si Si O O Si O O O O O Hf O O O O O O Hf Hf Hf Hf O Hf Hf O O O O O O O Hf O Hf O O O O O O Hf O Hf Hf O O Hf O Hf O O O O O Hf Hf Hf O O Hf O O O Hf O O O Hf Hf O O Hf O O O O Hf Hf O O O O O O Be O Be O O Ge O Ge Be Be O Be Be O", "tags": "100111001101111001110010100101000110100000010100001100010110011111110101211221212111122111112222212112211222112221221111111122221112212212112222111111111111111111", "positions_angstrom": [[9.072, 6.925, 10.94], [4.109, 6.675, 7.433], [1.584, 4.051, 7.956], [6.083, 0.364, 14.413], [7.682, 8.872, 13.936], [1.99, 4.2, 11.143], [2.352, 7.379, 5.679], [8.678, 5.124, 7.573], [3.835, 1.567, 10.45], [8.284, 3.744, 9.513], [1.629, 8.667, 6.4], [10.218, 7.94, 11.514], [10.493, 7.27, 12.973], [1.622, 9.121, 9.54], [7.107, 0.3, 12.101], [1.655, 8.47, 8.026], [7.398, 9.168, 8.489], [6.792, 7.704, 13.154], [7.458, 0.08, 13.669], [5.419, 2.907, 12.504], [3.836, 0.393, 6.258], [2.869, 3.189, 7.488], [5.483, 7.271, 13.92], [0.127, 3.354, 7.792], [1.299, 6.353, 13.264], [7.943, 5.652, 6.209], [7.91, 9.407, 5.389], [0.834, -0.007, 10.013], [6.96, 10.434, 7.569], [0.99, 7.974, 10.501], [5.672, 6.67, 7.852], [6.789, 10.482, 5.948], [5.194, 10.15, 5.708], [3.162, 9.534, 9.804], [6.441, 8.309, 11.705], [5.534, 3.272, 6.614], [10.55, 0.42, 11.41], [0.074, 8.82, 5.912], [6.182, 8.06, 8.548], [6.534, 6.389, 6.521], [7.602, 4.289, 5.336], [2.514, 9.981, 6.006], [3.943, 3.288, 6.258], [5.554, 10.277, 10.006], [9.007, 8.393, 6.115], [6.716, 9.751, 10.982], [3.984, 0.674, 7.863], [2.973, 6.073, 6.427], [8.116, 2.613, 7.239], [3.692, 1.853, 5.504], [1.254, 3.014, 11.991], [1.61, 4.272, 9.574], [9.042, 3.619, 8.087], [3.614, 4.779, 5.604], [7.008, 1.477, 5.304], [3.593, 4.044, 11.207], [8.846, 6.849, 5.562], [1.552, 5.534, 11.9], [7.031, 5.257, 11.103], [8.65, 8.45, 7.713], [5.913, 5.393, 8.82], [4.118, 0.29, 9.468], [9.412, 4.416, 12.062], [8.462, 5.631, 11.747], [4.662, 2.848, 11.04], [6.785, 4.395, 9.772], [9.788, 9.487, 11.824], [5.818, 3.122, 9.962], [7.038, 2.917, 6.073], [7.931, 9.558, 9.934], [1.665, 5.462, 7.178], [4.857, 7.384, 16.669], [1.126, 5.838, 22.451], [10.264, 4.077, 16.814], [3.394, 4.011, 18.397], [8.766, 7.579, 20.442], [6.045, 0.583, 20.637], [2.231, 5.89, 18.575], [8.81, 2.327, 22.397], [4.634, 9.26, 18.878], [1.12, 2.338, 22.456], [8.779, 8.394, 15.864], [3.473, 7.654, 18.296], [1.463, 9.354, 16.243], [3.744, 7.256, 14.857], [1.118, 9.34, 22.457], [7.518, 4.078, 22.024], [6.439, 6.476, 17.396], [9.709, 9.273, 18.874], [2.251, 9.34, 18.112], [8.83, 0.753, 14.049], [7.792, 7.672, 17.965], [8.766, 4.076, 20.439], [8.81, 9.324, 22.402], [6.045, 4.083, 20.634], [2.268, 7.589, 22.028], [0.795, 0.586, 20.64], [4.276, 0.507, 15.186], [3.516, 7.594, 20.441], [4.67, 2.468, 18.792], [1.295, 2.838, 14.731], [8.766, 0.575, 20.444], [6.045, 7.586, 20.636], [9.887, 2.319, 18.796], [0.857, 5.877, 17.094], [0.793, 7.588, 20.641], [4.93, 2.334, 20.923], [7.516, 7.579, 22.027], [9.674, 1.723, 11.176], [7.812, 6.356, 13.156], [2.266, 0.588, 22.031], [8.815, 5.823, 22.397], [10.181, 2.333, 20.926], [10.428, 9.373, 14.886], [6.369, 2.332, 22.451], [3.561, 9.34, 22.402], [10.608, 0.561, 16.942], [7.959, 2.249, 17.102], [8.914, 3.982, 18.287], [3.584, 0.584, 18.297], [1.037, 2.361, 16.691], [2.339, 7.335, 16.439], [8.077, 9.954, 16.696], [8.993, 0.499, 18.088], [3.517, 4.086, 20.438], [3.566, 5.838, 22.392], [3.564, 2.341, 22.4], [10.183, 5.832, 20.925], [10.408, 7.67, 16.754], [7.616, 6.638, 15.652], [4.882, 5.822, 18.726], [10.179, 9.335, 20.928], [7.515, 0.578, 22.028], [4.979, 0.491, 16.963], [6.373, 5.832, 22.448], [4.933, 5.835, 20.92], [7.042, 4.522, 17.392], [0.795, 4.083, 20.64], [9.919, 5.725, 18.715], [2.186, 2.374, 18.372], [2.271, 4.086, 22.026], [4.929, 9.336, 20.927], [6.368, 9.331, 22.455], [3.516, 0.592, 20.445], [7.526, 4.086, 14.698], [2.486, 0.796, 16.325], [3.311, 9.24, 15.058], [1.117, 5.562, 14.682], [7.71, 5.563, 14.569], [0.827, 0.658, 12.912], [2.062, 4.276, 14.965], [3.557, 4.71, 14.288], [5.27, 2.831, 15.506], [4.453, 3.265, 13.924], [2.364, 4.256, 16.592], [6.937, 3.216, 16.061], [10.187, 0.052, 13.914], [1.649, 2.074, 13.358], [2.544, 7.356, 13.355], [10.094, 3.061, 11.776], [8.88, 7.978, 18.944], [3.375, 1.845, 13.786]]}, "run_times": ["melt and quench of 2 cells with the learned potential PET-MAD, 64 runs (162 atoms): 2,275 to 5,627 s each on 4 vCPUs (AMD EPYC, Intel Xeon).", "r²SCAN relaxation, 128 runs (162 atoms): 109 to 960 s each on 16 vCPUs (AMD EPYC, Intel Xeon).", "HSE06 single point, 4 runs (162 atoms): 334 to 816 s each on 16 vCPUs (AMD EPYC, Intel Xeon)."]}